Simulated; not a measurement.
{"formula": "C5H3N3O5", "space_group": "Pna2_1", "property": "spin–orbit splittings at the band edges", "method": {"name": "r²SCAN with spin–orbit coupling", "program": "dft", "known_error": "In our tests on 11 semiconductors with no atom heavier than tellurium, r²SCAN's split-off energies were typically 5% under the measured ones (in Carrier and Wei, arXiv:cond-mat/0403409), while its gaps are usually too narrow, and its spin splittings have had only one test against measurement (Sakano et al., arXiv:1205.3005)."}, "notes": ["The bands, and so the gap, were made self-consistent with spin–orbit coupling, with no atom moved.", "Coordinates of k are in the reciprocal axes of the conventional cell.", "The remaining notes are on the crystal's structure and ground state.", "In a crystal of molecules, the gap in r²SCAN+rVV10 was typically 35 to 45% narrower than by G₀W₀ in our tests."], "structure": {"cell": {"a": 12.254, "b": 9.68, "c": 5.326}, "sites": [["C", "4a", 0.029, 0.2283, 0], ["C", "4a", 0.0998, 0.3384, 0.014], ["C", "4a", 0.1191, 0.1423, 0.6257], ["C", "4a", 0.1845, 0.3528, 0.841], ["C", "4a", 0.1945, 0.2567, 0.6531], ["H", "4a", 0.0121, 0.9448, 0.3176], ["H", "4a", 0.0374, 0.7874, 0.6317], ["H", "4a", 0.2413, 0.4386, 0.8536], ["O", "4a", 0.0131, 0.4082, 0.3709], ["O", "4a", 0.116, 0.054, 0.4602], ["O", "4a", 0.1534, 0.5261, 0.2461], ["O", "4a", 0.1478, 0.8624, 0.0189], ["O", "4a", 0.2178, 0.7043, 0.7817], ["N", "4a", 0.0416, 0.1367, 0.818], ["N", "4a", 0.0877, 0.4314, 0.2224], ["N", "4a", 0.2178, 0.7747, 0.9728]], "relaxed_in": "r²SCAN+rVV10", "starting_structure": "a measured one from the Crystallography Open Database"}, "values": {"r²SCAN_gap_without_the_coupling_eV": 2.43, "r²SCAN_gap_with_the_coupling_eV": 2.43, "valence_top_at": "zone-boundary point k = (0.5, 0.5, 0)", "conduction_bottom_at": "near k = (0, 0, 0.46)", "valence_spin_splitting_meV": 0, "conduction_spin_splitting_meV": 0}, "ground_state": {"method": "r²SCAN+rVV10", "program": "dft", "energy_above_hull_meV_per_atom": 563, "magnetic_order": "none"}, "notes_on_the_results": {"notes": ["Without the coupling, neither edge is a threefold level that lies clear of the other bands, so no split-off energy is given.", "Spins at the valence edge: the band's two branches lie within 1 meV of each other. At the zone-boundary point k = (0.5, 0.5, 0) the level is fourfold, or nearly, so no one linear coefficient describes it.", "Spins at the conduction edge: the band's two branches lie within 1 meV of each other. The edge lies 0.049 Å⁻¹ from the zone-boundary point k = (0, 0, 0.5), where time reversal makes them meet, and 4.7 meV lower than the band there. That is more than the splitting, so the edge has been moved by something else, and no linear coefficient describes it.", "The remaining notes are on the crystal's structure and ground state.", "Its volume ends 7% smaller and its cell's c ends 7% shorter than in the measured structure from which it began. The calculation leaves out thermal and zero-point expansion."]}, "run_times": {"this_property": ["r²SCAN single point (64 atoms, 16 k-points): 18 s on 4 vCPUs (AMD EPYC 9R45).", "r²SCAN single point (64 atoms, 60 k-points): 31 s on 16 vCPUs (AMD EPYC).", "r²SCAN single point with band energies, 2 runs (64 atoms, 16 k-points): 39 s (bands at 38 k-points) and 54 s (bands at 44 k-points) on 16 vCPUs (Intel Xeon).", "r²SCAN single point with band energies (64 atoms, 16 k-points, bands at 23 k-points): 3 s on one H100 GPU.", "r²SCAN+SOC single point with band energies (64 atoms, 16 k-points, with a search for the band edges over many further k-points): 3.9 min on 16 vCPUs (Intel Xeon).", "Together these used 97 vCPU-minutes and 3 s of an H100."]}}